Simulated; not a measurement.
{"formula": "LiReO4", "space_group": "P-1", "property": "refractive index and optical absorption", "method": {"name": "r²SCAN by independent particles, moved to HSE06's gap, without excitons, local fields, phonons or spin–orbit coupling", "program": "dft", "known_error": "In our tests on 54 crystals with direct gaps over 1.2 eV, it missed the refractive index measured below the gap by 3% on average, while Abbe numbers were about a quarter too high, and absorption near the edge was often only half the measured."}, "notes": ["If p, d or f levels of Re form a band edge, spin–orbit coupling mixes them, which can brighten a weak or forbidden transition, though not one that parity forbids.", "The onsets share the error of HSE06's gap. In our tests on 35 oxides of early transition metals to which it gave over 4 eV, HSE06's gap was always wider than the measured one, mostly an edge of absorption, by 1.0 eV on average.", "Coordinates of k are in the reciprocal axes of the conventional cell.", "The remaining notes are on the crystal's structure and ground state.", "The gap in r²SCAN is typically 20 to 30% too narrow, by our tests."], "values": {"refractive_index_at_long_wavelengths": 1.88, "electronic_permittivity": 3.54, "refractive_index_at_589_nm": 1.92, "refractive_index_at_589_nm_by_polarisation": {"at 37° from c": 1.91, "at 57° from c": 1.92, "at 35° from b": 1.93}, "birefringence_at_long_wavelengths": 0.018, "birefringence_at_589_nm": 0.02, "abbe_number": 30, "onset_of_direct_absorption_at_1_per_μm_eV": 5.76, "onset_above_band_gap_eV": 0.02, "onset_of_direct_absorption_at_10_per_μm_eV": 5.84, "direct_absorption_at_589_nm_per_μm": 0, "efficiency_of_an_ideal_solar_cell_0.5_μm_thick_by_direct_absorption_percent": 0.0}, "structure": {"cell": {"a": 6.907, "b": 8.411, "c": 9.675, "alpha": 96.77, "beta": 106.96, "gamma": 101.44}, "sites": [["Li", "2i", 0.0345, 0.1187, 0.2858], ["Li", "2i", 0.2547, 0.6986, 0.9104], ["Li", "2i", 0.4648, 0.3091, 0.509], ["Re", "2i", 0.0243, 0.2937, 0.6219], ["Re", "2i", 0.2973, 0.4046, 0.1598], ["Re", "2i", 0.4946, 0.0074, 0.2441], ["O", "2i", 0.0181, 0.1198, 0.7011], ["O", "2i", 0.0576, 0.279, 0.147], ["O", "2i", 0.1376, 0.2767, 0.4837], ["O", "2i", 0.1606, 0.4673, 0.7541], ["O", "2i", 0.2279, 0.6916, 0.4559], ["O", "2i", 0.2513, 0.5687, 0.0766], ["O", "2i", 0.2707, 0.8728, 0.7574], ["O", "2i", 0.344, 0.9103, 0.0691], ["O", "2i", 0.3582, 0.1296, 0.3173], ["O", "2i", 0.4296, 0.297, 0.0719], ["O", "2i", 0.4457, 0.478, 0.3431], ["O", "2i", 0.4544, 0.1394, 0.6504]], "relaxed_in": "r²SCAN", "starting_structure": "a measured one from the Crystallography Open Database"}, "ground_state": {"method": "r²SCAN", "program": "dft", "energy_above_hull_meV_per_atom": 0, "magnetic_order": "none"}, "notes_on_the_results": {"notes": ["Every transition is moved up by 1.09 eV, which makes the least direct gap 5.74 eV, as in HSE06. That is also its band gap.", "The transition across r²SCAN's least direct gap, at the zone-boundary point k = (0.5, −0.5, 0), is weak: its Kane energy 2|p|²/m is 0.05 eV, as a mean over polarisations. The first transition at that point whose mean Kane energy is 1 eV or more lies 0.31 eV higher.", "The polarisations' onsets lie close together: their spread, from where one reaches 1 per μm to where all do, is 0.04 eV.", "Up to 13 eV, the mean ε₂, smoothed, has peaks of 9.7 at 6.3 eV, 5.2 at 8.5 eV, 5.0 at 10.7 eV and 3.4 at 12.0 eV."]}, "run_times": {"this_property": ["HSE06 single point with band energies (36 atoms, 12 k-points, bands at 9 k-points): 51 s on 16 vCPUs (AMD EPYC).", "r²SCAN single point with independent-particle optics, 2 runs (36 atoms, 36 k-points): 26 s (1 k-point for the optics, 99 empty bands) and 8.5 min (140 empty bands) on 16 vCPUs (AMD EPYC).", "Together these used 2.6 vCPU-hours."]}}